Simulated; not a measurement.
{"formula": "SrPt3As", "space_group": "I4mm", "property": "orbital make-up of the electronic states", "method": {"name": "r²SCAN, with Löwdin's projections of the states", "program": "our DFT code", "known_error": "In our tests on 61 crystals, our DFT code and VASP agreed within 0.05 eV on a centre and 1 point on a share nine times in ten, but another choice of orbitals often changes a share by 10 to 60% of itself, and typically moves a centre by 0.1 eV, or by 0.3 for an early metal's d and 0.7 for a metal's p."}, "notes": ["Our DFT code projects the states on free atoms' orbitals, made orthogonal by Löwdin's method, and our own script averages over energy, so counts and shares are approximate.", "A shell's centre is the mean energy of the middle 80% of its filled states, over all its element's atoms, and its marks are the means around their 10% and 90% points. Its count includes its share of the bonds, so a formally empty shell has one too.", "Energies are from the Fermi level, and states are counted down to −12 eV, or −17 for As 4s and As 4p. A shell may have gaps between its marks, so its centre is a mean and needn't be a level. Weight in a distant band can pull a mark far out, and the centre too.", "Densities of states are of both spins, and are converged to about 5%, except beside narrow peaks and in dips. Those at the Fermi level are averaged over about 0.1 eV, so beside a steep edge they take in its tail.", "The rest of the states lies in shells that aren't named, such as most elements' outer s, or in no orbital, as between the atoms. Most metals' empty p shells aren't projected on, so their neighbours' counts and shares take in part of that weight.", "The empty d shell of Sr is projected on for the shares, and not for the counts.", "The d shell of Sr is wide enough to take in part of the neighbours' states, so its weight at the Fermi level can be too high.", "These states are calculated without spin–orbit coupling, which would split Pt 5d."], "values": {"filled_shells": {"Pt 5d": {"electrons_per_atom": 9.0, "centre_eV": -3.41, "lower_mark_eV": -5.5, "upper_mark_eV": -1.5}, "As 4s": {"electrons_per_atom": 1.6, "centre_eV": -12.48, "lower_mark_eV": -13.3, "upper_mark_eV": -5.1}, "As 4p": {"electrons_per_atom": 3.6, "centre_eV": -5.15, "lower_mark_eV": -7.0, "upper_mark_eV": -1.1}}, "states_at_the_fermi_level_per_eV_per_atom": 0.69, "mean_states_per_eV_per_atom_in_ranges_from_the_fermi_level": {"−1.5 to 0 eV": 0.47, "−0.3 to 0 eV": 0.47, "0 to 0.3 eV": 0.65, "0 to 1.5 eV": 0.47}, "shares_at_the_fermi_level_percent": {"Pt 5d": 47, "As 4p": 17, "Sr 4d": 12, "As 4s": 3, "the rest": 21}, "states_at_the_fermi_level_per_eV_per_atom_of_its_element": {"Sr 4d": 0.43, "Pt 5d": 0.54, "As 4s": 0.1, "As 4p": 0.58}}, "structure": {"cell": {"a": 4.161, "c": 11.121}, "sites": [["Sr", "2a", 0, 0, 0], ["Pt", "2a", 0, 0, 0.4161], ["Pt", "4b", 0, 0.5, 0.2502], ["As", "2a", 0, 0, 0.629]], "relaxed_in": "r²SCAN", "starting_structure": "a calculated one from the Alexandria database"}, "ground_state": {"method": "r²SCAN", "program": "our DFT code", "energy_above_hull_meV_per_atom": 55, "magnetic_order": "none"}, "notes_on_the_results": {"notes": ["Within 1.5 eV of the Fermi level the density of states, per eV and atom and averaged over about 0.1 eV, is highest (1.04) at the lower end of that range. Within 1.5 eV of the Fermi level it is lowest (0.25) at −0.60 eV."]}, "run_times": {"this_property": ["Our DFT code, r²SCAN single point with density of states, 2 runs (5 atoms, 9×9×9 k-mesh, 17×17×17 k-mesh for the density of states): 59 to 94 s each on 4 vCPUs.", "Of these, the runs added for the analysis of the shells (methods run: r²SCAN) used 3.9 vCPU-minutes.", "Of these, the runs added for the analysis of the Fermi level (methods run: r²SCAN) used 6.3 vCPU-minutes.", "A calculation may also rest on runs that weren't added for it."]}}